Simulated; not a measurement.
{"formula": "La5Ga2Si", "space_group": "I4/mcm", "property": "electric field gradients and quadrupole couplings", "method": {"name": "r²SCAN", "program": "dft", "known_error": "These runs use the DFT code's usual PAW data, as the ground state did."}, "notes": ["The gradients are for atoms at rest. Vzz is the tensor's principal value of largest size. A coupling is the size of eQVzz/h, for the isotope's tabulated quadrupole moment Q (Stone, IAEA, INDC(NDS)-0833, 2021). A site's number counts its element's sites in the structure's order.", "The gradients are those of the magnetic state, whose order, uneven filling of the orbitals or slight distortion can give a site a gradient or an asymmetry that the structure's symmetry forbids. Where it makes a site's atoms differ, the largest is given. An NQR line leaves out the hyperfine field of that order, which would split it.", "The remaining notes are on the crystal's structure and ground state.", "r²SCAN can give a metal moments that are too large, or that the real one lacks, and can choose the wrong order."], "caution": "Some of these results are doubtful; see the notes after them.", "structure": {"cell": {"a": 8.288, "c": 13.63}, "sites": [["La", "4c", 0, 0, 0], ["La", "16l", 0.1742, 0.6742, 0.1506], ["Ga", "8h", 0.3821, 0.8821, 0], ["Si", "4a", 0, 0, 0.25]], "relaxed_in": "r²SCAN", "starting_structure": "a calculated one from the Alexandria database"}, "values": {"sites": {"La1": {"Vzz_1e21_V_per_m2": 6.06, "asymmetry": 0.0, "isotope": "139La", "quadrupole_coupling_size_MHz": 30.2, "highest_NQR_line_MHz": 6.47}, "La2": {"Vzz_1e21_V_per_m2": 12.0, "asymmetry": 0.11, "isotope": "139La", "quadrupole_coupling_size_MHz": 59.6, "highest_NQR_line_MHz": 12.7}, "Ga": {"Vzz_1e21_V_per_m2": 3.18, "asymmetry": 0.93, "Vzz_axis": "at right angles to c (towards a neighbouring Ga)", "isotope": "69Ga", "quadrupole_coupling_size_MHz": 13.1, "highest_NQR_line_MHz": 7.46}, "Si": {"Vzz_1e21_V_per_m2": -1.07, "asymmetry": 0.0}}}, "ground_state": {"method": "r²SCAN", "program": "dft", "energy_above_hull_meV_per_atom": 17, "magnetic_order": "ferromagnetic"}, "notes_on_the_results": {"notes": ["By Löwdin's projections in the DFT code, Ga's p orbital along the axis of Vzz holds 0.71 electrons, and the two across it 0.84 each on average. These counts move charge from anions to cations, so they compare only between sites with like neighbours, and to about 0.03 electron. In our tests an imbalance of under 0.2 electron followed the gradient poorly.", "At La1, La2 and Si, a coarser mesh of k-points may change the gradient by up to a quarter, or by 0.04 × 10²¹ V/m² where it is small.", "Where the asymmetry is near 1, Vzz's sign and axis say little."]}, "run_times": {"this_property": ["r²SCAN single point with electric field gradients (16 atoms, 432 k-points, spin-polarised): 78 s on 16 vCPUs (Intel Xeon).", "r²SCAN single point with electric field gradients on a coarser k-mesh as a check (16 atoms, 200 k-points, spin-polarised): 4.1 min on 4 vCPUs (Intel Xeon).", "r²SCAN single point, 2 runs (16 atoms, 200 k-points, spin-polarised): 65 to 67 s each on 16 vCPUs (AMD EPYC).", "Together these used 72 vCPU-minutes."]}}